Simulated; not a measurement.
{"formula": "HfI4", "space_group": "C2/c", "property": "infrared spectrum", "method": {"name": "r²SCAN+rVV10, from the harmonic vibrations at Γ and the Born charges, with the response to a field in r²SCAN", "program": "dft", "known_error": "In our tests of r²SCAN on 200 measured infrared and Raman lines of 41 crystals, half of the frequencies were within 1.6% and nine in ten within 7%, soft ones worst, but no intensity was compared with a measurement."}, "notes": ["By symmetry, the optical modes are 15Ag + 15Bg, seen in Raman spectra alone; and 14Au + 13Bu, seen in infrared spectra alone.", "Only a few kinds of bond are examined in naming a mode's motion, so it may also stretch others.", "The lines are at their harmonic, transverse frequencies. Stability away from Γ wasn't calculated. Intensities are areas, averaged over directions and for a mole of the formula as it's written. A relative one has the largest as 100, and is null where symmetry forbids the line. Brackets give the direction of the field that is absorbed. Only the main shares of the kinetic energy are given.", "The values leave out spin–orbit coupling.", "The remaining notes are on the crystal's structure and ground state.", "The gap of a halide in r²SCAN+rVV10 is typically 25 to 35% too narrow, by our tests.", "With spin–orbit coupling a gap in r²SCAN+rVV10 is usually too narrow, so it needn't be nearer the real one than the gap without."], "caution": "The crystal's structure or ground state is in some doubt; see the notes after the results.", "structure": {"cell": {"a": 11.801, "b": 11.813, "c": 12.918, "beta": 116.36}, "sites": [["Hf", "8f", 0.0772, 0.1385, 0.1248], ["I", "8f", 0.0535, 0.3658, 0.115], ["I", "8f", 0.0633, 0.1161, 0.6201], ["I", "8f", 0.1742, 0.1172, 0.37], ["I", "8f", 0.1898, 0.3759, 0.8645]], "relaxed_in": "r²SCAN+rVV10", "starting_structure": "a measured one from the Crystallography Open Database"}, "values": {"infrared_active_lines": 27, "strongest_line_cm-1": 146, "its_intensity_km_per_mol": 125, "total_intensity_km_per_mol": 445, "highest_polar_longitudinal_frequency_cm-1": 201, "lines": [{"frequency_cm-1": 26, "symmetry": "Bg", "relative_intensity": null, "raman_active": true, "kinetic_energy": "I 89%"}, {"frequency_cm-1": 29, "symmetry": "Bu (⊥ b)", "relative_intensity": 0, "raman_active": false, "kinetic_energy": "I 88%"}, {"frequency_cm-1": 31, "symmetry": "Ag", "relative_intensity": null, "raman_active": true, "kinetic_energy": "I 97%"}, {"frequency_cm-1": 32, "symmetry": "Au (∥ b)", "relative_intensity": 0, "raman_active": false, "kinetic_energy": "I 90%"}, {"frequency_cm-1": 34, "symmetry": "Au (∥ b)", "relative_intensity": 0, "raman_active": false, "kinetic_energy": "I 87%"}, {"frequency_cm-1": 35, "symmetry": "Ag", "relative_intensity": null, "raman_active": true, "kinetic_energy": "I 77%, Hf 23%"}, {"frequency_cm-1": 39, "symmetry": "Bg", "relative_intensity": null, "raman_active": true, "kinetic_energy": "I 83%, Hf 17%"}, {"frequency_cm-1": 40, "symmetry": "Bu (⊥ b)", "relative_intensity": 0, "raman_active": false, "kinetic_energy": "I 89%"}, {"frequency_cm-1": 45, "symmetry": "Bg", "relative_intensity": null, "raman_active": true, "kinetic_energy": "I 83%, Hf 17%"}, {"frequency_cm-1": 47, "symmetry": "Au (∥ b)", "relative_intensity": 0, "raman_active": false, "kinetic_energy": "I 93%"}, {"frequency_cm-1": 47, "symmetry": "Bg", "relative_intensity": null, "raman_active": true, "kinetic_energy": "I 88%"}, {"frequency_cm-1": 48, "symmetry": "Ag", "relative_intensity": null, "raman_active": true, "kinetic_energy": "I 95%"}, {"frequency_cm-1": 50, "symmetry": "Bg", "relative_intensity": null, "raman_active": true, "kinetic_energy": "I 82%, Hf 18%"}, {"frequency_cm-1": 50, "symmetry": "Bu (⊥ b)", "relative_intensity": 4, "raman_active": false, "kinetic_energy": "I 91%"}, {"frequency_cm-1": 51, "symmetry": "Ag", "relative_intensity": null, "raman_active": true, "kinetic_energy": "I 77%, Hf 23%"}, {"frequency_cm-1": 51, "symmetry": "Au (∥ b)", "relative_intensity": 0, "raman_active": false, "kinetic_energy": "I 86%"}, {"frequency_cm-1": 53, "symmetry": "Ag", "relative_intensity": null, "raman_active": true, "kinetic_energy": "I 77%, Hf 23%"}, {"frequency_cm-1": 53, "symmetry": "Bu (⊥ b)", "relative_intensity": 5, "raman_active": false, "kinetic_energy": "I 82%, Hf 18%"}, {"frequency_cm-1": 57, "symmetry": "Ag", "relative_intensity": null, "raman_active": true, "kinetic_energy": "I 83%, Hf 17%"}, {"frequency_cm-1": 58, "symmetry": "Bg", "relative_intensity": null, "raman_active": true, "kinetic_energy": "I 86%"}, {"frequency_cm-1": 59, "symmetry": "Au (∥ b)", "relative_intensity": 0, "raman_active": false, "kinetic_energy": "I 72%, Hf 28%"}, {"frequency_cm-1": 60, "symmetry": "Bu (⊥ b)", "relative_intensity": 0, "raman_active": false, "kinetic_energy": "I 89%"}, {"frequency_cm-1": 61, "symmetry": "Bg", "relative_intensity": null, "raman_active": true, "kinetic_energy": "I 80%, Hf 20%"}, {"frequency_cm-1": 69, "symmetry": "Bg", "relative_intensity": null, "raman_active": true, "kinetic_energy": "I 67%, Hf 33%"}, {"frequency_cm-1": 72, "symmetry": "Bu (⊥ b)", "relative_intensity": 6, "raman_active": false, "kinetic_energy": "I 82%, Hf 18%"}, {"frequency_cm-1": 72, "symmetry": "Au (∥ b)", "relative_intensity": 3, "raman_active": false, "kinetic_energy": "I 81%, Hf 19%"}, {"frequency_cm-1": 73, "symmetry": "Ag", "relative_intensity": null, "raman_active": true, "kinetic_energy": "I 70%, Hf 30%"}, {"frequency_cm-1": 74, "symmetry": "Au (∥ b)", "relative_intensity": 0, "raman_active": false, "kinetic_energy": "I 76%, Hf 24%"}, {"frequency_cm-1": 76, "symmetry": "Bu (⊥ b)", "relative_intensity": 9, "raman_active": false, "kinetic_energy": "I 93%"}, {"frequency_cm-1": 76, "symmetry": "Bg", "relative_intensity": null, "raman_active": true, "kinetic_energy": "I 96%"}, {"frequency_cm-1": 78, "symmetry": "Ag", "relative_intensity": null, "raman_active": true, "kinetic_energy": "I 84%, Hf 16%"}, {"frequency_cm-1": 79, "symmetry": "Au (∥ b)", "relative_intensity": 0, "raman_active": false, "kinetic_energy": "I 93%"}, {"frequency_cm-1": 79, "symmetry": "Ag", "relative_intensity": null, "raman_active": true, "kinetic_energy": "I 70%, Hf 30%"}, {"frequency_cm-1": 97, "symmetry": "Bu (⊥ b)", "relative_intensity": 17, "raman_active": false, "kinetic_energy": "I 95%", "motion": "stretches Hf–I"}, {"frequency_cm-1": 101, "symmetry": "Bg", "relative_intensity": null, "raman_active": true, "kinetic_energy": "I 98%", "motion": "stretches Hf–I"}, {"frequency_cm-1": 102, "symmetry": "Ag", "relative_intensity": null, "raman_active": true, "kinetic_energy": "I 100%", "motion": "stretches Hf–I"}, {"frequency_cm-1": 103, "symmetry": "Au (∥ b)", "relative_intensity": 3, "raman_active": false, "kinetic_energy": "I 97%", "motion": "stretches Hf–I"}, {"frequency_cm-1": 109, "symmetry": "Ag", "relative_intensity": null, "raman_active": true, "kinetic_energy": "I 99%", "motion": "stretches Hf–I"}, {"frequency_cm-1": 112, "symmetry": "Au (∥ b)", "relative_intensity": 4, "raman_active": false, "kinetic_energy": "I 93%", "motion": "stretches Hf–I"}, {"frequency_cm-1": 112, "symmetry": "Bg", "relative_intensity": null, "raman_active": true, "kinetic_energy": "I 91%", "motion": "stretches Hf–I"}, {"frequency_cm-1": 113, "symmetry": "Bu (⊥ b)", "relative_intensity": 2, "raman_active": false, "kinetic_energy": "I 91%", "motion": "stretches Hf–I"}, {"frequency_cm-1": 133, "symmetry": "Ag", "relative_intensity": null, "raman_active": true, "kinetic_energy": "I 94%", "motion": "stretches Hf–I"}, {"frequency_cm-1": 134, "symmetry": "Bg", "relative_intensity": null, "raman_active": true, "kinetic_energy": "I 91%", "motion": "stretches Hf–I"}, {"frequency_cm-1": 134, "symmetry": "Au (∥ b)", "relative_intensity": 11, "raman_active": false, "kinetic_energy": "I 91%", "motion": "stretches Hf–I"}, {"frequency_cm-1": 137, "symmetry": "Bu (⊥ b)", "relative_intensity": 12, "raman_active": false, "kinetic_energy": "I 88%", "motion": "stretches Hf–I"}, {"frequency_cm-1": 146, "symmetry": "Bu (⊥ b)", "relative_intensity": 100, "raman_active": false, "kinetic_energy": "I 53%, Hf 47%", "motion": "stretches Hf–I"}, {"frequency_cm-1": 154, "symmetry": "Ag", "relative_intensity": null, "raman_active": true, "kinetic_energy": "I 62%, Hf 38%", "motion": "stretches Hf–I"}, {"frequency_cm-1": 156, "symmetry": "Bg", "relative_intensity": null, "raman_active": true, "kinetic_energy": "I 55%, Hf 45%", "motion": "stretches Hf–I"}, {"frequency_cm-1": 156, "symmetry": "Au (∥ b)", "relative_intensity": 11, "raman_active": false, "kinetic_energy": "I 56%, Hf 44%", "motion": "stretches Hf–I"}, {"frequency_cm-1": 176, "symmetry": "Bu (⊥ b)", "relative_intensity": 38, "raman_active": false, "kinetic_energy": "I 64%, Hf 36%", "motion": "stretches Hf–I"}, {"frequency_cm-1": 184, "symmetry": "Bg", "relative_intensity": null, "raman_active": true, "kinetic_energy": "I 54%, Hf 46%", "motion": "stretches Hf–I"}, {"frequency_cm-1": 184, "symmetry": "Au (∥ b)", "relative_intensity": 79, "raman_active": false, "kinetic_energy": "I 53%, Hf 47%", "motion": "stretches Hf–I"}, {"frequency_cm-1": 185, "symmetry": "Ag", "relative_intensity": null, "raman_active": true, "kinetic_energy": "I 53%, Hf 47%", "motion": "stretches Hf–I"}, {"frequency_cm-1": 186, "symmetry": "Bg", "relative_intensity": null, "raman_active": true, "kinetic_energy": "I 57%, Hf 43%", "motion": "stretches Hf–I"}, {"frequency_cm-1": 187, "symmetry": "Au (∥ b)", "relative_intensity": 2, "raman_active": false, "kinetic_energy": "I 58%, Hf 42%", "motion": "stretches Hf–I"}, {"frequency_cm-1": 187, "symmetry": "Ag", "relative_intensity": null, "raman_active": true, "kinetic_energy": "I 61%, Hf 39%", "motion": "stretches Hf–I"}, {"frequency_cm-1": 188, "symmetry": "Bu (⊥ b)", "relative_intensity": 49, "raman_active": false, "kinetic_energy": "Hf 52%, I 48%", "motion": "stretches Hf–I"}]}, "ground_state": {"method": "r²SCAN+rVV10", "program": "dft", "energy_above_hull_meV_per_atom": 0, "magnetic_order": "none"}, "notes_on_the_results": {"notes": ["The Born charges, as means over directions and each element's atoms, are 4.10 for Hf and −1.03 for I. A line's dipole needn't follow from the mean Born charges, since their principal values run from 3.39 to 5.05 for Hf and from −2.23 to −0.22 for I.", "The remaining notes are on the crystal's structure and ground state.", "The ground state's band edges weren't searched for again with spin–orbit coupling, so its gap with that may be too wide."]}, "run_times": {"this_property": ["r²SCAN+rVV10 finite-difference Γ-point phonons with their ground state (20 atoms, 24 k-points): 12 min on 16 vCPUs (Intel Xeon).", "r²SCAN DFPT permittivity and Born charges with their ground state (20 atoms, 24 k-points, further k-points of its own for the field's response): 66 s on 16 vCPUs (Intel Xeon).", "Together these used 3.5 vCPU-hours."]}}